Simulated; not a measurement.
{"formula": "BiZr2O2", "space_group": "I4/mmm", "property": "optical response and colour of a metal", "method": {"name": "r²SCAN", "program": "dft", "known_error": "In our tests on 21 metals, its reflectance near 633 nm missed the measured one by 4 percentage points in the median, but by 19 to 28 in copper, TiN and AuAl₂, and in an earlier test by 38 in VN."}, "notes": ["The spectrum is that of independent particles, without local fields or spin–orbit coupling. The free electrons' damping isn't calculated, but taken as 0.1 eV. The transitions between bands are smeared by 0.1 eV, and their lifetimes, which would smooth peaks and dips, are left out.", "A reflectance is a flat surface's at normal incidence, and the colour is that of its mirror reflection in daylight. They and ε are means over polarisations. The film is free-standing and has that mean ε, and the sunlight is AM1.5G. The sphere is far smaller than the wavelength, and a value for a range is a mean over photon energy. The dip is the lowest clear local minimum from 390 to 750 nm, and its place is only rough.", "The lowest plasmon is taken as the first energy at which ε₁ rises through zero with an ε₂ under 2, or under 5 if that zero is sharp. The strongest peak of energy loss can lie far higher."], "structure": {"cell": {"a": 3.762, "c": 11.509}, "sites": [["Bi", "2a", 0, 0, 0], ["Zr", "4e", 0, 0, 0.3476], ["O", "4d", 0, 0.5, 0.25]], "relaxed_in": "r²SCAN", "starting_structure": "a calculated one from the Alexandria database"}, "values": {"unscreened_plasma_energy_of_free_electrons_eV": 2.89, "least_unscreened_plasma_energy_over_polarisations_eV": 1.83, "polarisation_of_plasmon_and_onset": "across c", "lowest_plasmon_eV": 6.64, "interband_onset_eV": 0.39, "reflectance_percent": {"450 nm": 39, "550 nm": 38, "633 nm": 34, "650 nm": 35}, "permittivity_at_633_nm": {"ε1": 6.6, "ε2": 9.0}, "dip_in_reflectance": {"wavelength_nm": 620, "reflectance_percent": 34}, "interband_ε2": {"0.5 eV": 3.8, "0.75 eV": 9.1, "1 eV": 13, "1.25 eV": 14, "1.5 eV": 14, "2 eV": 8.5, "3 eV": 12, "5 eV": 8.7}, "colour_CIELAB": {"L*": 68, "a*": -4, "b*": -2, "C*": 5}, "sunlight_absorbed_by_an_opaque_piece_percent": 59, "daylight_through_a_10_nm_film_percent": 38, "width_of_hyperbolic_range_eV": 0.08, "absorption_of_a_small_sphere_in_water_um2_per_um3": {"400 to 700 nm": 11, "700 to 1350 nm": 5.7}, "mean_interband_ε2_from_800_to_2500_nm": 12}, "ground_state": {"method": "r²SCAN", "program": "dft", "energy_above_hull_meV_per_atom": 67, "magnetic_order": "none"}, "notes_on_the_results": {"notes": ["The free electrons' plasma energy is 2.89 eV (3.3 across c and 1.8 along c). The plasmon is given for light polarised across c, where the crystal conducts best. That polarisation's ε₁ first rises through zero at 0.64 eV, but with an ε₂ of 12 that is too damped to count as a plasmon. The lowest zero that is sharp, or has little loss, is the plasmon at 6.64 eV. By axis, the lowest plasmons are: 6.64 eV (a zero at 0.64 eV is too damped) across c and 6.41 eV (a zero at 0.37 eV is too damped) along c.", "Up to 8 eV, the mean ε₂ of the transitions between bands has local peaks of 14 at 1.5 eV, 14 at 3.4 eV and 5.5 at 6.9 eV. For light polarised across c, the ε₂ of the transitions between bands first reaches 1 at 0.39 eV. A clear window, in which it stays under 1 just above the plasmon, is looked for only where the plasmon lies under 5 eV.", "At 633 nm, by axis, ε is 7.3 + 7.0i across c and 5.3 + 13i along c. Depending on the polarisation, it reflects 31% across c and 42% along c, a contrast of 11 points.", "Between 0.5 and 5 eV, a small sphere of it in water absorbs with its most prominent peak at 1.84 eV, where its cross-section for each volume is 10 μm² per μm³ and ε is 5.4 + 8.6i for the polarisation that absorbs most. By 5 eV that cross-section has risen further, to 49. The sphere's plasmon needs ε₁ near −3.5 and a small ε₂.", "From 0.43 eV to 0.51 eV the crystal is hyperbolic: ε₁ is negative for one polarisation and positive for another, and in both larger in size than ε₂. The loss matters least at 0.47 eV, where ε is −20 + 13i across c and 9.4 + 5.7i along c. Its lower end is set by the positive ε₁, and just beyond it ε is 5.5 + 5.7i along c. Its upper end is set by the negative ε₁, and just beyond it ε is −12 + 12i across c."]}, "run_times": {"this_property": ["r²SCAN single point with independent-particle optics (5 atoms, 800 k-points, 35 empty bands): 2.6 min on 4 vCPUs (AMD EPYC)."]}}